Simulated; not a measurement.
{"formula": "CaMnSiO4", "space_group": "Cmcm", "property": "magnetic ordering temperature, exchange couplings and magnons", "method": {"name": "r²SCAN+U (U = 1.7 eV on Mn) fit to collinear orders' energies, with a classical Monte Carlo", "program": "The DFT code and UppASD 6.0.2", "known_error": "On oxides and fluorides with a U it was mostly too low, and came within a quarter of the measured ordering temperature for 7 of 9 in our first test but only 1 of 11 in a second, where it gave 0.1 to 2 times the measured one, and it was far too high for a ferromagnetic iodide."}, "notes": ["The couplings are from the energies of collinear orders, with the relaxed crystal held. 16 runs were made, in cells of up to 28 atoms. The k-meshes have 30 to 60 points.", "The magnons are from linear spin-wave theory without anisotropy.", "The Curie–Weiss temperature is much rougher than an ordering temperature, and can have the wrong sign where couplings compete.", "A coupling's neighbours are the number of such pairs that an atom of its first site has, on average.", "With the same couplings, quantum spins S would have mean-field and Curie–Weiss temperatures (S + 1)/S times as large as these classical ones.", "With a U the couplings and magnons may still be too strong. Classical spins order too low, which can hide that in the temperature.", "The remaining notes are on the crystal's structure and ground state.", "In our tests on oxides of divalent Mn or Ni, the gap in r²SCAN with a U was mostly too narrow, by up to 1.8 eV.", "r²SCAN+U can choose the wrong magnetic order, or give one to a crystal that really has none."], "caution": "The crystal's structure or ground state is in some doubt; see the notes after the results.", "values": {"neel_temperature_K": 33, "mean_field_temperature_K": 45, "curie_weiss_temperature_K": -61, "model_keeps_the_order": true, "magnon_bandwidth_meV": 5.4, "fastest_magnon_speed_km_per_s": 2.4, "slowest_magnon_speed_km_per_s": 1.6, "mean_spins_with_what_they_induce_μB": {"Mn": 5.0}, "chief_couplings": [{"pair": "Mn–Mn", "distance_Å": 4.42, "neighbours": 2, "spins": "parallel", "J_meV": -1.02}, {"pair": "Mn–Mn", "distance_Å": 4.65, "neighbours": 4, "spins": "opposed", "J_meV": -1.57}, {"pair": "Mn–Mn", "distance_Å": 5.4, "neighbours": 4, "spins": "opposed", "J_meV": -1.84}, {"pair": "Mn–Mn", "distance_Å": 5.91, "neighbours": 2, "spins": "parallel", "J_meV": -0.07}, {"pair": "Mn–Mn", "distance_Å": 6.5, "neighbours": 2, "spins": "parallel", "J_meV": 0.06}, {"pair": "Mn–Mn", "distance_Å": 8.45, "neighbours": 8, "spins": "opposed", "J_meV": -0.01}]}, "measured": ["Measured on CaMnSiO4 (Pnma): Néel temperature 9 K."], "structure": {"cell": {"a": 5.907, "b": 9.045, "c": 6.501}, "sites": [["Ca", "4a", 0, 0, 0], ["Mn", "4c", 0, 0.3341, 0.25], ["Si", "4c", 0, 0.642, 0.25], ["O", "8f", 0, 0.2557, 0.5446], ["O", "8g", 0.2182, 0.5272, 0.25]], "relaxed_in": "r²SCAN+U (U = 1.7 eV on Mn)", "starting_structure": "a calculated one from the Alexandria database"}, "ground_state": {"method": "r²SCAN+U", "program": "dft", "energy_above_hull_meV_per_atom": 44, "magnetic_order": "antiferromagnetic"}, "notes_on_the_results": {"notes": ["They are fitted to E = −Σ J e·e over pairs of unit vectors, so a positive J favours parallel spins. There are 7 couplings, out to 8.5 Å, which take in those of longer bonds. Of the couplings, 1 is too small to tell from none, and taken as none. The fit has no separate term for one bond within that reach, at 7.38 Å, so its coupling is either missing or taken in by others. The fit misses the energies by 0.01 meV per spin, where those energies span 14 meV per spin.", "All of one atom's couplings add up to: Mn +11.6 meV. In such a sum each counts as positive where it favours this order. In the model, parallel spins lie 14 meV per spin above this order, with the structure held.", "In the model this order is stable against every small turn, so no spiral, canting or other order lies lower.", "The remaining notes are on the crystal's structure and ground state.", "The crystal lies 44 meV per atom above another structure of this formula, one from the Materials Project in space group Pnma."]}, "run_times": {"this_property": ["r²SCAN+U single point, 9 runs (spin-polarised): from 14 s (14 atoms, 60 k-points) to 35 s (28 atoms, 32 k-points) on 4 vCPUs (AMD EPYC), summing to 3.7 min.", "r²SCAN+U single point, 7 runs (28 atoms, spin-polarised): from 8 s (32 k-points) to 14 s (30 k-points) on 16 vCPUs (AMD EPYC), summing to 73 s.", "UppASD, classical Heisenberg Monte Carlo temperature scan with the model's ground state and spin waves (4 spins and 44 couplings per cell, supercells of some thousands of spins): 28 s on 16 vCPUs (AMD EPYC).", "Together these used 42 vCPU-minutes."]}}